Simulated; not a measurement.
{"formula": "Rh10GeAs4", "space_group": "R-3m", "property": "orbital make-up of the electronic states", "method": {"name": "r²SCAN, with Löwdin's projections of the states", "program": "our DFT code", "known_error": "In our tests on 61 crystals, our DFT code and VASP agreed within 0.05 eV on a centre and 1 point on a share nine times in ten, but another choice of orbitals often changes a share by 10 to 60% of itself, and typically moves a centre by 0.1 eV, or by 0.3 for an early metal's d and 0.7 for a metal's p."}, "notes": ["Our DFT code projects the states on free atoms' orbitals, made orthogonal by Löwdin's method, and our own script averages over energy, so counts and shares are approximate.", "A shell's centre is the mean energy of the middle 80% of its filled states, over all its element's atoms, and its marks are the means around their 10% and 90% points. Its count includes its share of the bonds, so a formally empty shell has one too.", "Energies are from the Fermi level, and states are counted down to −12 eV, or −17 for Ge 4s, Ge 4p, As 4s and As 4p. A shell may have gaps between its marks, so its centre is a mean and needn't be a level. Weight in a distant band can pull a mark far out, and the centre too.", "Densities of states are of both spins, and are converged to about 5%, except beside narrow peaks and in dips. Those at the Fermi level are averaged over about 0.1 eV, so beside a steep edge they take in its tail.", "The rest of the states lies in shells that aren't named, such as most elements' outer s, or in no orbital, as between the atoms. Most metals' empty p shells aren't projected on, so their neighbours' counts and shares take in part of that weight."], "values": {"filled_shells": {"Rh 4d": {"electrons_per_atom": 8.3, "centre_eV": -2.51, "lower_mark_eV": -5.2, "upper_mark_eV": -0.8}, "Ge 4s": {"electrons_per_atom": 1.3, "centre_eV": -9.57, "lower_mark_eV": -10.1, "upper_mark_eV": -5.1}, "Ge 4p": {"electrons_per_atom": 2.7, "centre_eV": -4.03, "lower_mark_eV": -5.5, "upper_mark_eV": -1.7}, "As 4s": {"electrons_per_atom": 1.5, "centre_eV": -12.62, "lower_mark_eV": -13.1, "upper_mark_eV": -7.8}, "As 4p": {"electrons_per_atom": 3.3, "centre_eV": -5.3, "lower_mark_eV": -6.5, "upper_mark_eV": -2.4}}, "states_at_the_fermi_level_per_eV_per_atom": 0.4, "mean_states_per_eV_per_atom_in_ranges_from_the_fermi_level": {"−1.5 to 0 eV": 1.14, "−0.3 to 0 eV": 0.47, "0 to 0.3 eV": 0.36, "0 to 1.5 eV": 0.32}, "shares_at_the_fermi_level_percent": {"Rh 4d": 75, "As 4p": 11, "Ge 4p": 3, "As 4s": 2, "Ge 4s": 1, "the rest": 8}, "states_at_the_fermi_level_per_eV_per_atom_of_its_element": {"Rh 4d": 0.45, "Ge 4s": 0.08, "Ge 4p": 0.19, "As 4s": 0.037, "As 4p": 0.16}}, "structure": {"cell": {"a": 4.027, "c": 49.264}, "sites": [["Rh", "6c", 0, 0, 0.0506], ["Rh", "6c", 0, 0, 0.15], ["Rh", "6c", 0, 0, 0.2498], ["Rh", "6c", 0, 0, 0.3503], ["Rh", "6c", 0, 0, 0.45], ["Ge", "3a", 0, 0, 0], ["As", "6c", 0, 0, 0.2], ["As", "6c", 0, 0, 0.3998]], "relaxed_in": "r²SCAN", "starting_structure": "a calculated one, made by putting other elements into a structure from the Materials Project or the Crystallography Open Database and relaxing it with the learned potential PET-OMat"}, "ground_state": {"method": "r²SCAN", "program": "our DFT code", "energy_above_hull_meV_per_atom": 6, "magnetic_order": "none"}, "notes_on_the_results": {"notes": ["Within 1.5 eV of the Fermi level the density of states, per eV and atom and averaged over about 0.1 eV, is highest (1.74) at the lower end of that range. Within 1.5 eV of the Fermi level it is lowest (0.18) at +0.90 eV."]}, "run_times": {"this_property": ["Our DFT code, r²SCAN single point with density of states (15 atoms, 10×10×10 k-mesh, 19×19×19 k-mesh for the density of states): 1.8 min on 16 vCPUs (AMD EPYC)."]}}